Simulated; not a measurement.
{"formula": "Rb2CdCl3F", "space_group": "Immm", "property": "band gap", "method": {"name": "HSE06, without phonons or spin–orbit coupling, but for the values that name the coupling", "program": "dft"}, "notes": ["Coordinates of k are in the reciprocal axes of the conventional cell."], "structure": {"cell": {"a": 4.421, "b": 5.165, "c": 16.505}, "sites": [["Rb", "4i", 0, 0, 0.3564], ["Cd", "2a", 0, 0, 0], ["Cl", "2d", 0.5, 0, 0.5], ["Cl", "4i", 0, 0, 0.1598], ["F", "2b", 0, 0.5, 0.5]], "relaxed_in": "r²SCAN+rVV10", "starting_structure": "a calculated one from the Alexandria database"}, "values": {"band_gap_eV": 4.99, "gap_type": "indirect", "valence_top_at": "zone-boundary point k = (0.5, 0.5, 0)", "conduction_bottom_at": "Γ", "least_direct_gap_eV": 5.38, "least_direct_gap_at": "Γ", "band_gap_with_spin_orbit_eV": 4.98}, "ground_state": {"method": "r²SCAN+rVV10", "program": "dft", "energy_above_hull_meV_per_atom": 22, "band_gap_eV": 4.15, "magnetic_order": "none"}, "notes_on_the_results": {"notes": ["The gap with spin–orbit coupling is HSE06's, less the 0.01 eV that the coupling takes from the gap in r²SCAN on this structure."], "on_the_method": {"known_error": "In our tests on ten ionic halides to which it gave 4 to 6 eV, HSE06 was 1.1 to 2.6 eV narrower than the measured band gap."}}, "run_times": {"this_property": ["HSE06 single point with band energies (7 atoms, 40 k-points, bands at 4 k-points): 19 s on 16 vCPUs (Intel Xeon).", "r²SCAN single point, 2 runs (7 atoms): 7 s (64 k-points) and 8 s (240 k-points) on 4 vCPUs (AMD EPYC).", "r²SCAN single point with band energies, 2 runs (7 atoms, 64 k-points): 4 s (bands at 9 k-points) and 10 s (bands at 60 k-points) on 4 vCPUs (AMD EPYC).", "r²SCAN+SOC single point with band energies (7 atoms, 64 k-points, with a search for the band edges over many further k-points): 17 s on 16 vCPUs (AMD EPYC).", "Together these used 12 vCPU-minutes.", "Of these, the runs added for a study of the band edges with spin–orbit coupling (methods run: r²SCAN, r²SCAN+SOC) used 6.5 vCPU-minutes.", "A calculation may also rest on runs that weren't added for it."]}}